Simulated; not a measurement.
{"formula": "LaCu2As2O4Se2", "space_group": "C2/m", "property": "Bader charges", "method": {"name": "r²SCAN, with Bader's analysis of the density", "program": "our DFT code", "known_error": "In our tests on over 100 crystals, our DFT code's and VASP's mean charges of an element differed by 0.01 e in the median, and by about 0.3 e at most, in perchlorates, where our DFT code's match a calculation with all the electrons."}, "notes": ["A Bader charge is not an oxidation state: in a salt it's usually smaller, and in an alloy it also counts how the atoms share the space.", "Our own script averages the atoms' charges, and gives any maximum of the density on a bond between two like atoms of a non-metal or metalloid to those atoms.", "Electrons between the atoms, as in an electride, count as an atom's unless the density has a maximum there."], "values": {"mean_charges_e": {"La": 2.26, "Cu": 0.47, "As": 1.57, "O": -1.27, "Se": -0.63}, "mean_basin_volumes_Å3": {"La": 17.9, "Cu": 14.0, "As": 17.9, "O": 14.9, "Se": 27.8}}, "structure": {"cell": {"a": 5.833, "b": 5.776, "c": 11.807, "beta": 97.94}, "sites": [["La", "2a", 0, 0, 0], ["Cu", "4h", 0, 0.268, 0.5], ["As", "4i", 0.4664, 0, 0.2037], ["O", "8j", 0.1699, 0.2785, 0.8789], ["Se", "4i", 0.2076, 0, 0.3845]], "relaxed_in": "r²SCAN", "starting_structure": "a calculated one from the Alexandria database"}, "ground_state": {"method": "r²SCAN", "program": "our DFT code", "energy_above_hull_meV_per_atom": 87, "magnetic_order": "none"}, "notes_on_the_results": {"notes": ["The remaining notes are on the crystal's structure and ground state.", "The ground state's Fermi level lies about 0.5 eV below a gap of about 1.0 eV, with 1 hole between them for every 11 atoms."]}, "run_times": {"this_property": ["Our DFT code, r²SCAN single point with Bader charges (11 atoms, 486 k-points): 19 s on 16 vCPUs (AMD EPYC)."]}}